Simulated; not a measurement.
{"formula": "Fe(SO4)F", "space_group": "P-1", "property": "electric field gradients and quadrupole couplings", "method": {"name": "r²SCAN+U (U = 2.5 eV on Fe)", "program": "dft", "known_error": "In our tests on 74 crystals, none a known magnet or with a U, 83 quadrupole couplings lay typically 10% from the measured ones, but small ones can be far off, and in four salts with nearly degenerate d orbitals Fe's Mössbauer splittings were mostly 1.6 to 3 times too large."}, "notes": ["The gradients are for atoms at rest. Vzz is the tensor's principal value of largest size. A coupling is the size of eQVzz/h, for the isotope's tabulated quadrupole moment Q (Stone, IAEA, INDC(NDS)-0833, 2021). A site's number counts its element's sites in the structure's order.", "The gradients are those of the magnetic state, whose order, uneven filling of the orbitals or slight distortion can give a site a gradient or an asymmetry that the structure's symmetry forbids. Where it makes a site's atoms differ, the largest is given. An NQR line leaves out the hyperfine field of that order, which would split it.", "The remaining notes are on the crystal's structure and ground state.", "In our tests on oxides, the gap in r²SCAN with a U missed measured ones by 0.5 eV on average, and was about as often too wide as too narrow.", "r²SCAN+U can choose the wrong magnetic order, or give one to a crystal that really has none."], "caution": "Some of these results are doubtful; see the notes after them.", "structure": {"cell": {"a": 5.185, "b": 5.148, "c": 7.374, "alpha": 68.37, "beta": 68.73, "gamma": 84.44}, "sites": [["Fe", "1a", 0, 0, 0], ["Fe", "1g", 0, 0.5, 0.5], ["S", "2i", 0.3624, 0.0719, 0.262], ["O", "2i", 0.2429, 0.2086, 0.4162], ["O", "2i", 0.2249, 0.1639, 0.1059], ["O", "2i", 0.3409, 0.8458, 0.8421], ["O", "2i", 0.3305, 0.7651, 0.3705], ["F", "2i", 0.0597, 0.3465, 0.7634]], "relaxed_in": "r²SCAN+U (U = 2.5 eV on Fe)", "starting_structure": "a calculated one from the Materials Project"}, "values": {"sites": {"Fe1": {"Vzz_1e21_V_per_m2": 2.14, "asymmetry": 0.37}, "Fe2": {"Vzz_1e21_V_per_m2": -2.05, "asymmetry": 0.99}, "S": {"Vzz_1e21_V_per_m2": -0.77, "asymmetry": 0.88, "isotope": "33S", "quadrupole_coupling_size_MHz": 1.28, "highest_NQR_line_MHz": 0.72}, "O1": {"Vzz_1e21_V_per_m2": 14.7, "asymmetry": 0.09, "Vzz_axis": "towards a neighbouring S", "isotope": "17O", "quadrupole_coupling_size_MHz": 9.08, "highest_NQR_line_MHz": 2.72}, "O2": {"Vzz_1e21_V_per_m2": 14.2, "asymmetry": 0.14, "Vzz_axis": "towards a neighbouring S", "isotope": "17O", "quadrupole_coupling_size_MHz": 8.81, "highest_NQR_line_MHz": 2.63}, "O3": {"Vzz_1e21_V_per_m2": 14.3, "asymmetry": 0.17, "Vzz_axis": "towards a neighbouring S", "isotope": "17O", "quadrupole_coupling_size_MHz": 8.83, "highest_NQR_line_MHz": 2.63}, "O4": {"Vzz_1e21_V_per_m2": 14.0, "asymmetry": 0.2, "Vzz_axis": "towards a neighbouring S", "isotope": "17O", "quadrupole_coupling_size_MHz": 8.66, "highest_NQR_line_MHz": 2.58}, "F": {"Vzz_1e21_V_per_m2": 11.0, "asymmetry": 0.26}}}, "ground_state": {"method": "r²SCAN+U", "program": "dft", "energy_above_hull_meV_per_atom": 0, "magnetic_order": "antiferromagnetic"}, "notes_on_the_results": {"notes": ["By Löwdin's projections, O1's p orbital along the axis of Vzz holds 1.47 electrons, and the two across it 1.80 each on average; O2's p orbital along the axis of Vzz holds 1.47 electrons, and the two across it 1.79 each on average; O3's p orbital along the axis of Vzz holds 1.46 electrons, and the two across it 1.79 each on average. These counts move charge from anions to cations, so they compare only between sites with like neighbours, and to about 0.03 electron. In our tests such counts followed large changes of a gradient, but not always those of about 10%.", "Where the asymmetry is near 1, Vzz's sign and axis say little."]}, "run_times": {"this_property": ["r²SCAN+U single point with electric field gradients (28 atoms, 120 k-points, spin-polarised): 53 s on 16 vCPUs (AMD EPYC).", "r²SCAN+U single point (28 atoms, 120 k-points, spin-polarised): 70 s on 16 vCPUs (AMD EPYC).", "Together these used 33 vCPU-minutes."]}}